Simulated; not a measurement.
{"subject": "Diffusion of one Mg adatom on bare monoclinic ZrO₂(-111)", "series": ["Adatoms on bare monoclinic ZrO₂(-111), in which the adatom changes", "Mg adatoms on bare faces of compounds and semiconductors, in which the substrate changes"], "substrate": "The cell has Zr₃₆O₇₂ and one adatom, in 11.97 × 12.18 Å at 114°, and is 24.3 Å high. The slab was cut from the bulk crystal, with 3 trilayers, of which the lowest is held. Its back is bare. Its lattice constants are r²SCAN+rVV10's. The clean slab was relaxed in each semilocal method, also from one random shake, which found nothing lower by over 0.02 eV.", "method": {"r²SCAN+rVV10": "Plane-wave PAW in the DFT code, with a cutoff of 570 eV (the middle of a smooth one), 2 × 2 k-points centred on Γ, Gaussian smearing of 0.01 eV extrapolated to zero, and a dipole correction. Spin is collinear, with a free moment. Each site and saddle is converged to 0.03 eV/Å on DFT's own forces, and each saddle's DFT curvature along its path is negative or nearly zero, unless a doubt says otherwise. Forces had an SCF tolerance of 1e-6 eV an atom, which is looser than the default. Each energy had the default, and the program's search for lower electronic states.", "rev-vdW-DF2": "Converged in the same way in the same cell, with a cutoff of 510 eV. Its points began at r²SCAN+rVV10's, and it had no search of its own for other sites or paths.", "PBEsol": "Converged in the same way in the same cell, with a cutoff of 510 eV. Its points began at r²SCAN+rVV10's, and it had no search of its own for other sites or paths.", "HSE06+D3(BJ)": "Single points on r²SCAN+rVV10's structures, at 510 eV, with the search for lower electronic states. D3 has its published weights, under which its coefficients can jump along a path, so the barriers are HSE06's without it. Only each route's highest saddle was repeated.", "search": "The learned potential PET-MAD-S v1.6.0 and then PET-OMAD-S v1.0.0, corrected to this case's 655 r²SCAN+rVV10 points, proposed the structures. From 30 unlike places it found 20 sites and traced 31 paths between sites. Exchange with the surface's atoms isn't covered. Every energy here is DFT's, but which sites a saddle joins, and the stability of each point in other directions, rest on that corrected potential. Further rounds let routes stop at minima beneath the surface that lie above the lowest site, but DFT converged no lower route, so the sites and routes are the earlier rounds'.", "left_out": "The energies have no zero-point or thermal part, and no spin–orbit coupling. The cell is neutral, and the surface has no defects but those named."}, "known_errors": ["Against 87 measured barriers on flat faces, mostly of metals, r²SCAN+rVV10's median error is 26% (0.08 eV), more often too high than too low, which misses our mark of 20%. Between cases that share an adatom or a substrate and differ by over 0.1 eV, it has the right order in 169 of 186 pairs, with a mean error of 47% of the mean difference. The measurements have errors too, and those of different laboratories sometimes differ severalfold. Only 9 of them aren't on metals (Ge(001), Si(001), TiO2(110), graphene), and there the median error is 31% (0.09 eV), or 26% in PBEsol.", "Against 26 measured adsorption energies of metal atoms, nearly all on metals, r²SCAN+rVV10's median error is 26% (0.53 eV; always guessing the measured median gives 15%), and it binds too strongly in 21. That misses our mark of 10%.", "A harder search from other starts, begun on another potential, was made for 19 random cases of this sort (4 slower ones, on the less symmetric faces above all, had not ended, and may do worse). It changed 1 of 18 barriers by over 0.03 eV (+0.12 eV), and 3 more had a value in only one of the searches. Rearranged structures are only met by chance, and it met one over 0.1 eV below the usual search's lowest in 4 of those cases. In one its lowest site was 0.1 eV (3%) lower.", "Thicker or wider slabs of this sort weren't tried with an adatom."], "meanings": "An adsorption energy is from the clean slab and the free atom, and is negative where the atom binds. A barrier for hopping is the highest saddle on the lowest route that was found from the adatom's lowest site to a copy of it, less that site's energy. A structure counts as rearranged, and not as a site, if an atom of the slab has left its place, or if the adatom lies over 2 Å below where it would touch the slab from above (by covalent radii).", "doubts": ["Some of these results are doubtful; see the notes after them."], "energies_eV": {"adsorption energy": {"r²SCAN+rVV10": -1.15, "rev-vdW-DF2": -0.885, "PBEsol": -1.048, "HSE06+D3(BJ)": -1.196}}, "not_found": ["rev-vdW-DF2 lacks a value where it didn't converge on such a point near the leading method's.", "PBEsol lacks a value where it didn't converge on such a point near the leading method's.", "The barrier for hopping in the easiest direction isn't given in r²SCAN+rVV10 and HSE06, as r²SCAN+rVV10's lowest route runs below the site from which it starts, by 0.18 eV on the corrected potential (though DFT converged no well as deep), so the atom may be trapped on the way. That route's top lies 0.84 and 0.77 eV above the site."], "agreement_between_methods": ["The adsorption energy spans 0.311 eV among these 4 methods, or 29% of their mean size.", "They agree on the sign of each energy that more than one of them gives."], "sites_and_saddles_in_r²SCAN+rVV10": {"lowest site": {"nearest_neighbours_A": "1 O at 2.03, 1 O at 2.04, 1 O at 2.95, 1 Zr at 2.97, 1 Zr at 3.04", "height_over_the_clean_slab's_outermost_atom_A": 0.96, "most_displaced_atom_of_the_slab": "O, by 0.97 Å, with its neighbours 1 Mg at 2.03, 1 Zr at 2.07, 1 Zr at 2.13 Å", "adatom's_Bader_charge_e": 1.09, "adatom's_Hirshfeld_moment_muB": 0.12, "highest_filled_and_lowest_empty_level_at_the_sampled_k_points_from_the_vacuum_eV": {"r²SCAN+rVV10": [-3.9, -2.79], "HSE06+D3(BJ)": [-4.07, -2.39]}, "atoms_around_the_adatom_A": "Mg 0.00 0.00 0.00; O -1.41 1.08 -0.98; O 1.39 1.17 -0.92; O 1.53 -1.25 -2.19; Zr -0.45 -2.11 -2.04; Zr 0.01 2.37 -1.91; Zr 2.66 0.46 -2.41; O -2.41 -1.23 -2.72; Zr -3.01 0.79 -2.27; O 1.03 1.49 -3.45; O -1.74 -3.54 -1.35"}, "saddle of the hop, whose barrier isn't given": {"energy_over_the_lowest_site_eV": 0.844, "nearest_neighbours_A": "1 O at 2.90, 1 Zr at 3.47, 1 Zr at 3.90", "height_over_the_clean_slab's_outermost_atom_A": 1.96, "most_displaced_atom_of_the_slab": "O, by 0.09 Å", "adatom's_Bader_charge_e": 0.18, "adatom's_Hirshfeld_moment_muB": 0.0, "highest_filled_and_lowest_empty_level_at_the_sampled_k_points_from_the_vacuum_eV": {"r²SCAN+rVV10": [-4.93, -2.56], "HSE06+D3(BJ)": [-5.14, -2.23]}, "adatom's_rough_share_of_the_motion_along_the_path": 0.97, "atoms_around_the_adatom_A": "Mg 0.00 0.00 0.00; O 1.20 -0.87 -2.49; Zr -0.71 -0.42 -3.37; Zr 2.41 1.09 -2.86; O -1.87 1.40 -3.20; O -2.64 -0.94 -2.90; O 1.25 2.99 -2.41"}, "other site 1": {"energy_over_the_lowest_site_eV": 0.195, "nearest_neighbours_A": "1 O at 1.97, 1 O at 2.99, 1 Zr at 3.21, 1 O at 3.37, 1 O at 3.41, 1 Zr at 3.43, 1 Zr at 3.50", "height_over_the_clean_slab's_outermost_atom_A": 1.24, "most_displaced_atom_of_the_slab": "O, by 0.26 Å", "adatom's_Bader_charge_e": 0.48, "adatom's_Hirshfeld_moment_muB": -0.1, "highest_filled_and_lowest_empty_level_at_the_sampled_k_points_from_the_vacuum_eV": {"r²SCAN+rVV10": [-4.2, -2.81]}, "atoms_around_the_adatom_A": "Mg 0.00 0.00 0.00; O -0.98 -1.24 -1.18; O -1.32 1.18 -2.41; Zr 0.70 1.77 -2.58; O 1.10 -0.24 -3.17; O 1.93 -2.25 -1.68; Zr -2.59 -0.44 -2.20; Zr 0.11 -2.20 -2.72; O 2.70 1.37 -1.90; Zr 3.16 -0.68 -2.39"}}, "clean_surface": {"band_edges_on_a_Γ_centred_2x2_mesh_from_the_vacuum_eV": {"r²SCAN+rVV10": [-6.85, -2.73], "HSE06+D3(BJ)": [-7.54, -2.34]}, "the_same_at_the_k_points_of_the_adatom's_runs,_which_can_miss_the_edges": {"r²SCAN+rVV10": [-6.85, -2.73], "HSE06+D3(BJ)": [-7.54, -2.34]}}, "free_atom": {"moment_muB": {"r²SCAN+rVV10": 0.0, "rev-vdW-DF2": 0.0, "PBEsol": 0.0, "HSE06+D3(BJ)": 0.0}}, "notes_on_the_results": {"doubts": ["The search in r²SCAN+rVV10 ended with a site or path that DFT hadn't converged and that might change a barrier.", "In r²SCAN+rVV10 the routes are those of an earlier round of the search. The last round's corrected potential lost one of them, or put its site or top at a point that DFT hadn't converged, within 0.1 eV."]}, "run_times": ["r²SCAN+rVV10 relaxation of a clean slab (108 atoms): 218 s on 16 vCPUs (AMD EPYC).", "search for sites and paths on the learned potential PET-MAD-S v1.6.0 (109 atoms): 2,173 s on 16 vCPUs (AMD EPYC).", "r²SCAN+rVV10 single points that steer the search in the DFT code, 38 runs (109 atoms): 93 to 1,784 s each on 16 vCPUs (AMD EPYC, AMD EPYC 9755, Intel Xeon, Intel Xeon 6975P-C).", "search for sites and paths on the learned potential PET-OMAD-S v1.0.0, corrected to the DFT points so far, 23 runs (109 atoms): 1,946 to 6,499 s each on 16 vCPUs (AMD EPYC).", "r²SCAN+rVV10 points that settle a minimum, and its search for lower states, in the DFT code, 2 runs (109 atoms): 1,848 to 2,326 s each on 16 vCPUs (Intel Xeon).", "r²SCAN+rVV10 points that settle a saddle, and its search for lower states, in the DFT code, 8 runs (109 atoms): 494 to 2,377 s each on 16 vCPUs (Intel Xeon).", "r²SCAN+rVV10 points that settle a saddle, and its search for lower states, in the DFT code, 55 runs (109 atoms): 36 to 437 s each on one H100.", "r²SCAN+rVV10 single points that steer the search in the DFT code, 34 runs (109 atoms): 10 to 40 s each on one H100.", "r²SCAN+rVV10 points that settle a minimum, and its search for lower states, in the DFT code, 4 runs (109 atoms): 141 to 187 s each on one H100.", "r²SCAN+rVV10 single point of a clean slab, with the search for lower states, in the DFT code (108 atoms): 150 s on 16 vCPUs (AMD EPYC).", "r²SCAN+rVV10 states of a free atom in the DFT code (1 atoms): 65 s on 8 vCPUs (AMD EPYC).", "r²SCAN+rVV10 single point of a clean slab, for its band edges, in the DFT code (108 atoms): 8 s on one H200.", "r²SCAN+rVV10 single points for the adatom's vibrations in the DFT code, 3 runs (109 atoms): 20 to 49 s each on one H100.", "rev-vdW-DF2 relaxation of a clean slab, 2 runs (108 atoms): 67 to 206 s each on 16 vCPUs (AMD EPYC).", "rev-vdW-DF2 single point of a clean slab, with the search for lower states, in the DFT code (108 atoms): 173 s on 16 vCPUs (AMD EPYC).", "rev-vdW-DF2 states of a free atom in the DFT code (1 atoms): 17 s on 8 vCPUs (AMD EPYC).", "rev-vdW-DF2 points that settle a minimum, and its search for lower states, in the DFT code, 2 runs (109 atoms): 36 to 47 s each on one H100.", "rev-vdW-DF2 points that settle a saddle, and its search for lower states, in the DFT code, 2 runs (109 atoms): 38 to 60 s each on one H100.", "PBEsol relaxation of a clean slab, 2 runs (108 atoms): 64 to 181 s each on 16 vCPUs (AMD EPYC).", "PBEsol single point of a clean slab, with the search for lower states, in the DFT code (108 atoms): 227 s on 16 vCPUs (Intel Xeon).", "PBEsol states of a free atom in the DFT code (1 atoms): 8 s on 8 vCPUs (AMD EPYC).", "PBEsol points that settle a minimum, and its search for lower states, in the DFT code, 2 runs (109 atoms): 34 to 50 s each on one H100.", "PBEsol points that settle a saddle, and its search for lower states, in the DFT code, 2 runs (109 atoms): 62 to 101 s each on one H100.", "HSE06+D3(BJ) single point of a clean slab, with the search for lower states, in the DFT code (108 atoms): 49 s on one H200.", "HSE06+D3(BJ) states of a free atom in the DFT code (1 atoms): 50 s on 8 vCPUs (AMD EPYC 9755).", "HSE06+D3(BJ) single point of a clean slab, for its band edges, in the DFT code (108 atoms): 12 s on one H200.", "HSE06+D3(BJ) single points, with the search for lower states, in the DFT code (109 atoms): 141 s on one H100."]}